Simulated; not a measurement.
{"formula": "BaLaCuTiO6", "space_group": "Pmma", "property": "electric field gradients and quadrupole couplings", "method": {"name": "r²SCAN", "program": "dft", "known_error": "In our tests on 74 crystals, none a known magnet or with a U, 83 quadrupole couplings lay typically 10% from the measured ones, but small ones can be far off, and in four salts with nearly degenerate d orbitals Fe's Mössbauer splittings were mostly 1.6 to 3 times too large."}, "notes": ["The gradients are for atoms at rest. Vzz is the tensor's principal value of largest size. A coupling is the size of eQVzz/h, for the isotope's tabulated quadrupole moment Q (Stone, IAEA, INDC(NDS)-0833, 2021). A site's number counts its element's sites in the structure's order.", "The gradients are those of the magnetic state, whose order, uneven filling of the orbitals or slight distortion can give a site a gradient or an asymmetry that the structure's symmetry forbids. Where it makes a site's atoms differ, the largest is given. An NQR line leaves out the hyperfine field of that order, which would split it.", "The remaining notes are on the crystal's structure and ground state.", "r²SCAN can choose the wrong magnetic order, or give one to a crystal that really has none."], "caution": "The crystal's structure or ground state is in some doubt; see the notes after the results.", "values": {"sites": {"Ba1": {"Vzz_1e21_V_per_m2": 2.68, "asymmetry": 0.45, "isotope": "137Ba", "quadrupole_coupling_size_MHz": 15.3, "highest_NQR_line_MHz": 7.91}, "Ba2": {"Vzz_1e21_V_per_m2": -2.08, "asymmetry": 0.05, "isotope": "137Ba", "quadrupole_coupling_size_MHz": 11.9, "highest_NQR_line_MHz": 5.95}, "La1": {"Vzz_1e21_V_per_m2": 3.31, "asymmetry": 0.27, "isotope": "139La", "quadrupole_coupling_size_MHz": 16.5, "highest_NQR_line_MHz": 3.51}, "La2": {"Vzz_1e21_V_per_m2": -6.8, "asymmetry": 0.4, "isotope": "139La", "quadrupole_coupling_size_MHz": 33.9, "highest_NQR_line_MHz": 7.14}, "Cu1": {"Vzz_1e21_V_per_m2": 0.82, "asymmetry": 0.22, "Vzz_axis": "along b (towards a neighbouring O)", "isotope": "63Cu", "quadrupole_coupling_size_MHz": 4.34, "highest_NQR_line_MHz": 2.19}, "Cu2": {"Vzz_1e21_V_per_m2": -0.81, "asymmetry": 0.19, "Vzz_axis": "along b (towards a neighbouring O)", "isotope": "63Cu", "quadrupole_coupling_size_MHz": 4.3, "highest_NQR_line_MHz": 2.16}, "Ti1": {"Vzz_1e21_V_per_m2": 0.88, "asymmetry": 0.54, "isotope": "49Ti", "quadrupole_coupling_size_MHz": 5.26, "highest_NQR_line_MHz": 1.09}, "Ti2": {"Vzz_1e21_V_per_m2": -1.29, "asymmetry": 0.72, "isotope": "49Ti", "quadrupole_coupling_size_MHz": 7.7, "highest_NQR_line_MHz": 1.56}, "O1": {"Vzz_1e21_V_per_m2": 2.95, "asymmetry": 0.12, "isotope": "17O", "quadrupole_coupling_size_MHz": 1.83, "highest_NQR_line_MHz": 0.546}, "O2": {"Vzz_1e21_V_per_m2": 12.6, "asymmetry": 0.06, "isotope": "17O", "quadrupole_coupling_size_MHz": 7.79, "highest_NQR_line_MHz": 2.33}, "O3": {"Vzz_1e21_V_per_m2": 1.78, "asymmetry": 0.74, "isotope": "17O", "quadrupole_coupling_size_MHz": 1.1, "highest_NQR_line_MHz": 0.304}, "O4": {"Vzz_1e21_V_per_m2": 12.4, "asymmetry": 0.01, "isotope": "17O", "quadrupole_coupling_size_MHz": 7.67, "highest_NQR_line_MHz": 2.3}, "O5": {"Vzz_1e21_V_per_m2": 12.6, "asymmetry": 0.12, "isotope": "17O", "quadrupole_coupling_size_MHz": 7.8, "highest_NQR_line_MHz": 2.33}, "O6": {"Vzz_1e21_V_per_m2": 2.19, "asymmetry": 0.0, "isotope": "17O", "quadrupole_coupling_size_MHz": 1.36, "highest_NQR_line_MHz": 0.407}, "O7": {"Vzz_1e21_V_per_m2": 13.5, "asymmetry": 0.02, "isotope": "17O", "quadrupole_coupling_size_MHz": 8.33, "highest_NQR_line_MHz": 2.5}, "O8": {"Vzz_1e21_V_per_m2": 2.71, "asymmetry": 0.05, "isotope": "17O", "quadrupole_coupling_size_MHz": 1.68, "highest_NQR_line_MHz": 0.504}, "O9": {"Vzz_1e21_V_per_m2": 5.43, "asymmetry": 0.15, "isotope": "17O", "quadrupole_coupling_size_MHz": 3.36, "highest_NQR_line_MHz": 1.0}}}, "structure": {"cell": {"a": 5.573, "b": 3.926, "c": 22.075}, "sites": [["Ba", "2e", 0.25, 0, 0.0643], ["Ba", "2e", 0.25, 0, 0.805], ["La", "2e", 0.25, 0, 0.3197], ["La", "2e", 0.25, 0, 0.5612], ["Cu", "2f", 0.25, 0.5, 0.4395], ["Cu", "2f", 0.25, 0.5, 0.6822], ["Ti", "2f", 0.25, 0.5, 0.1934], ["Ti", "2f", 0.25, 0.5, 0.9353], ["O", "2b", 0, 0.5, 0], ["O", "2d", 0, 0.5, 0.5], ["O", "2e", 0.25, 0, 0.1958], ["O", "2e", 0.25, 0, 0.4386], ["O", "2e", 0.25, 0, 0.6765], ["O", "2e", 0.25, 0, 0.9353], ["O", "4j", -0.0002, 0.5, 0.6211], ["O", "4j", 0.0006, 0.5, 0.871], ["O", "4j", 0.0147, 0.5, 0.2579]], "relaxed_in": "r²SCAN", "starting_structure": "a calculated one from the Materials Project"}, "ground_state": {"method": "r²SCAN", "program": "dft", "energy_above_hull_meV_per_atom": 25, "magnetic_order": "antiferromagnetic"}, "notes_on_the_results": {"notes": ["By Löwdin's projections, Cu1's d orbitals hold 9.07 electrons, and dxy + dx²−y² − (dxz + dyz)/2 − dz² is −0.01, with z along the axis of Vzz; Cu2's d orbitals hold 9.06 electrons, and dxy + dx²−y² − (dxz + dyz)/2 − dz² is −0.03, with z along the axis of Vzz. These counts move charge from anions to cations, so they compare only between sites with like neighbours, and to about 0.03 electron. A positive imbalance makes Vzz more positive, but uneven p orbitals, which aren't counted, often outweigh it.", "The remaining notes are on the crystal's structure and ground state.", "Without a U, the gap in r²SCAN of a compound with moments on an open d shell can be several times too narrow."]}, "run_times": {"this_property": ["r²SCAN single point with electric field gradients (80 atoms, 40 k-points, spin-polarised): 4.1 min on 16 vCPUs (Intel Xeon).", "r²SCAN single point (80 atoms, 40 k-points, spin-polarised): 2.9 min on 16 vCPUs (AMD EPYC).", "Together these used 1.9 vCPU-hours."]}}